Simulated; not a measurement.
{"reaction": "SnH3Cl → SnH3 + Cl", "what": "Loss of Cl from chlorotrihydridotin as a radical, in the gas", "about": "Each species is calculated as one uncharged molecule in vacuum, in its lowest form found, whatever its form in a real solid, liquid or vapour. Molecules are chosen to fill series, and some have never been made.", "series": ["Loss of Cl from MH3Cl as a radical, in the gas", "Loss of X from SnH3X as a radical, in the gas", "Loss of Cl from SnClZ3 as a radical, in the gas", "Loss of Cl from SnClₙH₄₋ₙ as a radical, in the gas"], "method": {"program": "The DFT code, in Gaussian basis sets, with all electrons and scalar relativity (X2C).", "structures": "Shapes, conformers and spins were searched with the learned potential OrbMol-v2. The lowest few of each spin were then relaxed in PBE0-D3(BJ), which also gave the harmonic vibrations. That used x2c-TZVPPall on C and H, and the energies' basis on other atoms.", "energies": "Single points on those structures, each with a search for lower electronic states, in x2c-TZVPPall (quadruple zeta from K on) with added diffuse functions, and with no counterpoise correction. Open shells are unrestricted, and so is a singlet where that lowers it. Each species has the spin that is lowest in ωB97M-V, which is the main method. ωB97M(2) is a double hybrid.", "CCSD(T)": "On restricted Hartree–Fock orbitals, in x2c-TZVPPall, plus MP2's change on going to x2c-QZVPPall with added diffuse functions. Hf to Hg instead have cc-pwCVTZ-PP and cc-pwCVQZ-PP, with core potentials. The valence is correlated, with any shells just under it, and the rest is frozen. It isn't extrapolated to a complete basis.", "thermal_terms": "An ideal gas at 1 bar, of rigid rotors with PBE0-D3(BJ)'s unscaled harmonic vibrations. The entropy of modes under about 100 cm⁻¹ is damped by Grimme's formula. Only one conformer counts, so entropies and free energies of floppy molecules are rough. All the methods share these terms, and the spin–orbit shift.", "charges_and_bond_orders": "Intrinsic charges and spin populations come from the DFT code's own form of intrinsic atomic orbitals, and bond orders are Wiberg–Mayer indices in similar orbitals.", "spin_orbit_coupling": "Its shift is that of self-consistent two-component PBE0, in a triple-zeta basis with spin–orbit core potentials on heavy atoms. A light degenerate radical has its first-order lowering instead, and a free F, Cl or Br atom has its hydride's shift plus that lowering (an atom's from the DFT code's built-in PBE atom)."}, "check_against_measurements": "On 36 measured main-group bond enthalpies (nearly all to H, halogens or alkyls, and none of them to Ga or In), ωB97M-V is off by a mean of 10 kJ/mol (3.1%), and passes the marks that were set beforehand. Its changes between like molecules are 18% off, and 40 of the 40 clear ones have the right sign. The other methods' mean errors are PBE0-D3(BJ) 4.7% on 39, r²SCAN-D4 5.4% on 39, ωB97M(2) 3.3%, CCSD(T) 3.3% on 38. Cases that the two ωB97M functionals were probably fitted to don't count for those.", "check_of_the_search": "Of 139 random reactions that were searched again, with 2.5 times the effort and other random starts, 0 of 263 species and 2 of 32 saddles came out over 4 kJ/mol lower. The largest fall in a barrier was 41 kJ/mol (13%). The reaction enthalpies moved by a mean of 0.1 kJ/mol (0.04%). That leaves out 1 whose repeat hadn't ended.", "products_less_reactants": {"enthalpy_at_298_K_kJ_per_mol": {"ωB97M-V": 388.5, "PBE0-D3(BJ)": 384.4, "r²SCAN-D4": 383.3, "ωB97M(2)": 388.0, "CCSD(T)": 381.6}, "agreement": "The 5 values agree on its sign. They span 7 kJ/mol, or 2% of ωB97M-V's.", "its_parts_kJ_per_mol": {"ωB97M-V electronic energy": 398.0, "spin–orbit shift": -4.0, "PBE0-D3(BJ) zero-point energy": -9.8, "heating to 298 K": 4.2}, "PBE0-D3(BJ)_entropy_at_298_K_J_per_mol_K": 129, "ωB97M-V_Gibbs_energy_at_1_bar_kJ_per_mol": {"298 K": 350, "500 K": 324, "700 K": 298}, "D3(BJ)_dispersion's_part_of_PBE0's_value_kJ_per_mol": 4.0}, "the_broken_bond_in_PBE0-D3(BJ)": {"ligand": "Cl", "distances_Å": {"Sn–Cl": 2.336}, "bond_order": 0.83, "relaxed_force_constant_N_per_m": 219, "ligand's_intrinsic_charge_e": -0.41, "ligand's_Bader_charge_e": -0.6, "electronic_energy_to_part_the_unrelaxed_fragments_kJ_per_mol": 395, "their_relaxation_afterwards_kJ_per_mol": {"the rest": -2, "the ligand": 0}}, "ceilings_on_the_rate": {"method": "A rough ceiling, as no path was searched: the equilibrium constant, times the rate at which the two products would rejoin if every collision of hard spheres 5 Å across did so, and at most kT/h. A barrier to rejoining, a change of spin or the need to line up makes the real rate lower, perhaps by powers of ten. It's the forward rate alone, in the high-pressure limit, so a small molecule at a reactor's pressure can be far slower, and a surface far faster. The rates aren't checked against measurements, and an error of 10 kJ/mol changes one 8-fold at 300 °C. The methods share their entropies, whose error can be tenfold too, and isn't in the spread.", "200 °C": {"log10_of_the_rate_per_s": {"ωB97M-V": -26.3, "PBE0-D3(BJ)": -25.8, "r²SCAN-D4": -25.7, "ωB97M(2)": -26.2, "CCSD(T)": -25.5}, "spread_across_methods_in_powers_of_ten": 0.8, "in_ωB97M-V": {"set_by": "the products' parting", "ΔH_kJ_per_mol": 389, "log10_of_the_prefactor_of_exp(−ΔH/RT)_per_s": 16.7}}, "300 °C": {"log10_of_the_rate_per_s": {"ωB97M-V": -18.8, "PBE0-D3(BJ)": -18.4, "r²SCAN-D4": -18.3, "ωB97M(2)": -18.8, "CCSD(T)": -18.2}, "spread_across_methods_in_powers_of_ten": 0.6, "in_ωB97M-V": {"set_by": "the products' parting", "ΔH_kJ_per_mol": 389, "log10_of_the_prefactor_of_exp(−ΔH/RT)_per_s": 16.7}}, "400 °C": {"log10_of_the_rate_per_s": {"ωB97M-V": -13.6, "PBE0-D3(BJ)": -13.3, "r²SCAN-D4": -13.2, "ωB97M(2)": -13.5, "CCSD(T)": -13.1}, "spread_across_methods_in_powers_of_ten": 0.5, "in_ωB97M-V": {"set_by": "the products' parting", "ΔH_kJ_per_mol": 389, "log10_of_the_prefactor_of_exp(−ΔH/RT)_per_s": 16.6}}}, "species": [{"species": "SnH3Cl", "name": "chlorotrihydridotin", "formula": "H3ClSn", "spin": "singlet", "starts_relaxed": {"by the learned potential": 16, "by DFT, until clearly higher": 3}, "in_PBE0-D3(BJ)": {"bonds_to_the_centre": [{"ligand": "H", "count": 3, "distances_Å": {"Sn–H": 1.702}, "bond_order": 0.93, "relaxed_force_constant_N_per_m": 226, "ligand's_intrinsic_charge_e": -0.13}, {"ligand": "Cl", "count": 1, "distances_Å": {"Sn–Cl": 2.336}, "bond_order": 0.83, "relaxed_force_constant_N_per_m": 219, "ligand's_intrinsic_charge_e": -0.41}], "angles_degrees": {"Cl–Sn–H": [106], "H–Sn–H": [113]}, "centre's_charge_e": {"intrinsic": 0.81, "Bader": 1.57}, "dipole_moment_D": 2.49, "highest_filled_level_eV": -8.65, "orbital_gap_eV": 7.62, "zero_point_energy_kJ_per_mol": 55.9, "entropy_at_298_K_J_per_mol_K": 276, "strongest_harmonic_infrared_bands_[cm⁻¹,km/mol]": [[369, 56], [484, 41], [698, 303], [1972, 324]], "atoms_Å": "Sn 0.000 0.000 0.000; H 1.178 -0.951 -0.776; H 0.432 1.644 0.083; H -0.467 -0.635 1.508; Cl -1.901 -0.096 -1.355"}}, {"species": "SnH3", "name": "tin trihydride", "formula": "H3Sn", "spin": "doublet", "⟨S²⟩_in_ωB97M-V": 0.751, "starts_relaxed": {"by the learned potential": 16, "by DFT, until clearly higher": 3}, "in_PBE0-D3(BJ)": {"bonds_to_the_centre": [{"ligand": "H", "count": 3, "distances_Å": {"Sn–H": 1.716}, "bond_order": 0.96, "relaxed_force_constant_N_per_m": 209, "ligand's_intrinsic_charge_e": -0.13}], "angles_degrees": {"H–Sn–H": [110]}, "centre's_charge_e": {"intrinsic": 0.38, "Bader": 1.01}, "centre's_intrinsic_spin_population": 0.93, "dipole_moment_D": 0.27, "highest_filled_level_eV": -6.13, "orbital_gap_eV": 3.09, "zero_point_energy_kJ_per_mol": 46.1, "entropy_at_298_K_J_per_mol_K": 240, "strongest_harmonic_infrared_bands_[cm⁻¹,km/mol]": [[632, 93], [697, 132], [1870, 29], [1907, 440]], "atoms_Å": "Sn 0.000 0.000 0.000; H 1.246 -0.914 -0.747; H 0.474 1.646 0.113; H -0.314 -0.622 1.568"}}, {"species": "Cl", "name": "chlorine atom", "formula": "Cl", "smiles": "[Cl]", "spin": "doublet", "⟨S²⟩_in_ωB97M-V": 0.752}], "run_times": ["search over shapes, conformers and spins, with the learned potential OrbMol-v2, 2 runs (4 to 5 atoms): 18 to 20 s each on 4 vCPUs (AMD EPYC).", "PBE0-D3(BJ) relaxations and vibrations, in the DFT code, 3 runs (1 to 5 atoms): 5 to 108 s each on 4 vCPUs (AMD EPYC, Intel Xeon).", "single points in four functionals, with PBE0's charges and bond orders, in the DFT code, 3 runs (1 to 5 atoms): 7 to 39 s each on 4 vCPUs (AMD EPYC, Intel Xeon).", "PBE0 single points without and with spin–orbit coupling, in the DFT code, 3 runs (2 to 5 atoms): 3 to 7 s each on 4 vCPUs (AMD EPYC).", "CCSD(T) in a triple-zeta basis, and MP2 in a quadruple-zeta one, in the DFT code (5 atoms): 15 s on 8 vCPUs (AMD EPYC).", "CCSD(T) in a triple-zeta basis, and MP2 in a quadruple-zeta one, in the DFT code, 2 runs (1 to 4 atoms): 4 to 10 s each on 4 vCPUs (AMD EPYC).", "PBE0-D3(BJ) single points of the two unrelaxed fragments, in the DFT code (4 atoms): 4 s on 4 vCPUs (AMD EPYC)."]}